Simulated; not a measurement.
{"formula": "CuMg2Se3", "space_group": "P6_3/mcm", "property": "band gap", "method": {"name": "HSE06, without phonons or spin–orbit coupling", "program": "dft", "known_error": "In our tests HSE06 closed several narrow gaps, of up to 0.3 eV, and an optical one of 0.75 eV. A zero can also be false where the real crystal has a lower symmetry."}, "notes": ["The calculation keeps the crystal's symmetry, so it could miss a gap that needs orbitals or charges to order, or atoms to pair."], "structure": {"cell": {"a": 6.561, "c": 6.828}, "sites": [["Cu", "2a", 0, 0, 0.25], ["Mg", "4d", "1/3", "2/3", 0], ["Se", "6g", 0.3506, 0, 0.25]], "relaxed_in": "r²SCAN", "starting_structure": "a calculated one from the Alexandria database"}, "values": {"band_gap_eV": 0.0}, "ground_state": {"method": "r²SCAN", "program": "dft", "energy_above_hull_meV_per_atom": 112, "band_gap_eV": 0.0, "magnetic_order": "none"}, "run_times": {"this_property": ["HSE06 single point with band energies (12 atoms, 4×4×4 k-mesh, bands at 5 k-points): 27 s on 16 vCPUs (AMD EPYC).", "HSE06 single point (12 atoms, 4×4×4 k-mesh): 19 s on 16 vCPUs (AMD EPYC).", "Together these used 12 vCPU-minutes."]}}